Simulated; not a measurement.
{"formula": "Pd2US4", "space_group": "I4_1/a", "property": "band gap", "method": {"name": "HSE06, without phonons or spin–orbit coupling", "program": "dft", "known_error": "We have no test on such magnets, and in our tests on four magnetic dioxides of actinides HSE06 missed the measured gap by 0.3 eV on average."}, "notes": ["HSE06 with spin–orbit coupling isn't set up here for magnets.", "Spin–orbit coupling, which is left out, splits a partly filled f shell, and may change this gap markedly.", "The remaining notes are on the crystal's structure and ground state.", "A partly filled 5f shell has several states in r²SCAN, and a calculation can end in one that is up to 0.1 eV per atom above the lowest, with another gap and another ranking of the magnetic orders.", "The ground state's moments on uranium are the spins alone, without the orbital moments that spin–orbit coupling brings. The real moments on uranium, and their order, may be quite different, or they may vanish.", "r²SCAN puts the filled 5f levels of uranium too high and the empty ones too low, so the real gap may be much wider than r²SCAN's.", "The ground state's two gaps alone don't show whether spin–orbit coupling has inverted the bands.", "r²SCAN can choose the wrong magnetic order, or give one to a crystal that really has none."], "structure": {"origin_choice": 2, "cell": {"a": 6.792, "c": 11.876}, "sites": [["Pd", "8c", 0, 0, 0], ["U", "4b", 0, 0.25, 0.625], ["S", "16f", 0.1505, 0.0516, 0.8242]], "relaxed_in": "r²SCAN", "starting_structure": "a calculated one from the Materials Project"}, "values": {"band_gap_eV": 1.57, "gap_type": "direct", "valence_top_at": "Γ", "conduction_bottom_at": "Γ", "least_direct_gap_eV": 1.57, "band_gap_with_spin_orbit_eV": null}, "ground_state": {"method": "r²SCAN", "program": "dft", "energy_above_hull_meV_per_atom": 7, "band_gap_eV": 0.63, "band_gap_with_spin_orbit_eV": 0.39, "magnetic_order": "ferromagnetic"}, "notes_on_the_results": {"notes": ["Both edges belong to the majority spin."]}, "run_times": {"this_property": ["HSE06 single point with band energies, 2 runs (14 atoms, 3×3×3 k-mesh, bands at 9 k-points, spin-polarised): 4.3 to 9.7 min each on 16 vCPUs (AMD EPYC).", "PBEsol+U single point, 2 runs (14 atoms, 16 k-points, spin-polarised): 23 to 38 s each on 4 vCPUs (AMD EPYC).", "PBEsol+U search for the lowest filling of the orbitals (14 atoms, 16 k-points, spin-polarised, light settings): 8.2 min on 4 vCPUs (AMD EPYC).", "Together these used 4.3 vCPU-hours."]}}